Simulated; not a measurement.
{"formula": "ErYNCl3", "space_group": "C2/m", "property": "band gap", "method": {"name": "HSE06, without phonons or spin–orbit coupling", "program": "our DFT code", "known_error": "In our tests on six semiconductors with 4f electrons in the core, HSE06's gap was narrower than the measured one, mostly an edge of absorption, by 0.35 eV on average and by up to 0.6."}, "notes": ["Real 4f levels can lie within the gap, and absorb light below it.", "Coordinates of k are in the reciprocal axes of the conventional cell.", "The remaining notes are on the crystal's structure and ground state.", "Er is calculated as trivalent, with its 4f electrons held in the core, so their moment and levels are left out. Its PAW file is pslibrary's, regenerated with an added f projector that was set by agreement with VASP."], "structure": {"cell": {"a": 15.371, "b": 3.789, "c": 10.31, "beta": 119.11}, "sites": [["Er", "4i", 0.0886, 0, 0.4524], ["Y", "4i", 0.3641, 0, 0.2064], ["N", "4i", 0.0751, 0, 0.6561], ["Cl", "4i", 0.1609, 0, 0.0165], ["Cl", "4i", 0.2735, 0, 0.3875], ["Cl", "4i", 0.445, 0, 0.7544]], "relaxed_in": "r²SCAN+rVV10", "starting_structure": "a calculated one from the Open Quantum Materials Database"}, "values": {"band_gap_eV": 3.14, "gap_type": "indirect", "valence_top_at": "zone-boundary point k = (0.5, 0.5, −0.5)", "conduction_bottom_at": "zone-boundary point k = (1, 0, 0)", "least_direct_gap_eV": 3.84, "least_direct_gap_at": "zone-boundary point k = (1, 0, 0)"}, "ground_state": {"method": "r²SCAN+rVV10", "program": "our DFT code", "energy_above_hull_meV_per_atom": 0, "band_gap_eV": 2.37, "magnetic_order_without_4f_moments": "none"}, "run_times": {"this_property": ["Our DFT code, HSE06 single point with band energies (12 atoms, 48 k-points, bands at 4 k-points): 41 min on 16 vCPUs (Intel Xeon)."]}}